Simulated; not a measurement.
{"material": "amorphous SiO₂/largely crystalline HfO₂ with an oxide layer of 75% Al and 25% P", "family": "dipole layers between amorphous silica and largely crystalline hafnia", "design": {"dopant": "Al", "codopant": "P", "share": 25}, "added_cations_1e14_per_cm2": {"Al": 5.44, "P": 1.81}, "method": "Learned potentials made this structure. NEP89 quenched the two films, and PET-MAD relaxed them, and then, with every mass set to 25 u, melted the middle of the stack at 5000 K, held it at 3200 K for 4.5 ps, cooled it to 1400 K in 9 ps and then to 100 K, and relaxed it. r²SCAN at 500 eV (PAW, Γ point, dipole correction) then relaxed it for up to 12 steps, towards 0.12 eV/Å. Atoms tagged 0 stayed where the potentials put them, and those tagged 2 moved as one body. The undoped stacks' and crystalline oxides' values were calculated beforehand in the DFT code, with the same PAW files. A threshold shift is the vacuum step of a blank, which is the same stack with a layer of HfO₂, less this stack's. In trials with P alone, no chain of bonds joined the silica to the hafnia in 3 of 16 cells. The shift of such a cell is that of two separate faces with the oxide between them, and not of a bonded gate stack.", "check_against_measurements": "This method missed its check: for six elements, differences between mean shifts were 0.32 V off, where 0.25 was allowed and predicting no change gives 0.44. That supports a large change's direction, and not its size. The other quantities are unchecked. Measured with Al alone, in other stacks: +40 mV for each 10¹⁴/cm² (Suarez-Segovia et al., IEEE Electron Device Letters), and +0.12 V for 0.56 nm of its oxide (Zheng et al., IEEE Transactions on Electron Devices, 2022). No measured shift was compared for P.", "limits": "There is no silicon channel, gate metal or fixed charge, and the layer was put at the interface by hand. The potentials have no explicit long-range electrostatics. PET-MAD's energies favour large dipoles more than r²SCAN's do, so it probably exaggerates differences between layers. The slab's free faces can set its gap. The melt's height is fixed by an assumed volume for each oxide, which the added thickness mostly repeats.", "note": "This is one small glass. Its step scatters from glass to glass by 0.6 to 1.2 V, depending on the layer, so only the mean of many is a prediction. A state's shares are as the DFT code divides it among the atoms, and another division would give other shares.", "zero_of_the_shifts": "The blank only adds HfO₂ to HfO₂, which should shift nothing, yet its vacuum step lies 0.26 ± 0.05 V from that of the stack with no layer, for an unknown cause. So the zero of these shifts is unsure by about that much, and those from the blank were mostly more negative than the measured ones.", "threshold_shift_of_all_cells_V": {"mean": 0.041, "standard_error": 0.094, "cells": 127, "mean_from_the_stack_with_no_layer": 0.302}, "r2SCAN": {"vacuum_step_hafnia_less_silica_eV": -0.352, "slab_gap_eV": 4.024, "highest_filled_state_shares": {"Si": 0.0, "O": 0.94, "Hf": 0.03, "Al": 0.02, "P": 0.0}, "lowest_empty_state_shares": {"Si": 0.08, "O": 0.53, "Hf": 0.38, "Al": 0.01, "P": 0.0}, "threshold_shift_V": -1.489, "largest_force_left_eV_per_angstrom": 0.061, "dopants": {"Al": {"effective_coordination_number": 3.85, "oxygen_bond_angstrom": 1.776, "share_of_its_oxygens_on_Si": 0.42, "share_of_its_oxygens_on_Hf": 0.26}, "P": {"effective_coordination_number": 3.94, "oxygen_bond_angstrom": 1.535, "share_of_its_oxygens_on_Si": 0.38, "share_of_its_oxygens_on_Hf": 0.12}}, "Si_O_Si_bridges": 43, "oxygens_on_one_Si": 10, "O_O_bonds": 0}, "structure_from_the_learned_potentials": {"cell_angstrom": [10.5, 10.5, 29.0], "elements": "Si O O O O Si Si O O O Si O Si O O Si Si O Si Si O O O O O O O Si O O Si O O O O O O O Si O Si Si O O Si O Si O O O O Si O O O O Si O O O Si O O Si O O Si O O Si Si Si O O O O Hf O O Hf Hf O O O O O Hf O O O O O Hf O O O Hf O O O O O O Hf O O Hf Hf Hf O O O O O Hf O O Hf Hf Hf O O Hf O O Hf O O O O Hf Hf O O Hf O Hf O Hf Hf O Hf Hf O O O Al O O O O O P O O Al Al Al O O O O Al Al P O", "tags": "1111101001001000110101010100110100111100100110101001001000011110010110111121112112111211121211222122111121221212211111122222212121221122221222221111111111111111111111", "positions_angstrom": [[7.357, 4.506, 13.992], [8.97, 9.967, 12.057], [2.978, 8.81, 10.331], [0.871, 8.773, 11.829], [8.204, 5.58, 13.131], [1.683, 9.349, 5.941], [9.138, 6.876, 9.667], [3.358, 4.165, 8.536], [4.925, 0.256, 5.698], [8.285, 8.081, 10.374], [9.61, 0.079, 6.125], [5.833, 0.377, 8.165], [3.248, 1.693, 11.487], [0.012, 7.313, 8.817], [5.95, 8.423, 5.369], [5.747, 9.278, 8.435], [7.813, 1.721, 9.936], [2.432, 2.944, 12.123], [7.364, 8.308, 6.213], [5.652, 3.144, 11.665], [2.105, 6.207, 7.784], [9.565, 5.868, 10.857], [8.967, 1.576, 5.947], [8.344, 3.269, 14.47], [4.511, 8.769, 7.49], [5.469, 8.592, 9.884], [7.072, 8.589, 7.796], [4.584, 9.181, 5.895], [7.485, 0.116, 10.033], [2.475, 0.364, 11.877], [1.116, 0.447, 8.246], [4.454, 4.167, 11.221], [8.209, 4.13, 6.637], [3.106, 8.949, 5.218], [0.148, 9.098, 14.388], [4.395, 6.631, 14.59], [6.567, 2.692, 10.418], [4.819, 1.705, 12.111], [8.014, 2.541, 6.869], [8.266, 6.064, 8.538], [0.766, 8.138, 13.313], [0.682, 6.831, 7.412], [0.907, 7.991, 6.334], [9.999, 1.335, 13.555], [7.727, 9.407, 11.151], [1.533, 2.036, 8.231], [8.814, 1.026, 12.46], [8.243, 2.182, 8.441], [1.964, 5.047, 10.507], [2.145, 10.183, 7.253], [6.48, 2.259, 6.461], [1.813, 9.705, 10.96], [10.131, 0.107, 7.682], [10.202, 5.732, 6.756], [6.295, 3.816, 12.948], [7.892, 6.78, 6.044], [8.597, 5.654, 6.988], [3.987, 2.076, 7.271], [8.492, 9.428, 5.805], [0.025, 6.741, 13.173], [2.905, 4.429, 11.698], [3.88, 6.478, 9.641], [8.957, 1.933, 11.096], [5.31, 1.259, 6.902], [0.48, 10.253, 5.247], [3.469, 1.869, 9.893], [3.064, 2.584, 8.469], [1.051, 10.421, 9.755], [6.444, 9.413, 12.138], [2.675, 5.5, 9.104], [4.194, 7.793, 10.501], [9.686, 5.563, 12.454], [0.242, 0.125, 20.045], [8.937, 0.27, 18.22], [2.032, 9.292, 21.969], [5.703, 8.345, 18.108], [7.329, 9.471, 18.597], [7.062, 2.759, 16.659], [9.03, 9.292, 21.967], [4.085, 9.613, 18.324], [2.066, 6.677, 19.698], [3.782, 8.966, 23.781], [3.6, 7.927, 19.38], [4.311, 7.353, 12.119], [2.134, 10.34, 18.274], [2.027, 1.32, 21.767], [0.294, 4.118, 18.5], [1.95, 5.369, 18.175], [3.864, 5.446, 20.05], [5.531, 4.04, 21.967], [7.417, 2.712, 19.844], [9.032, 4.044, 21.971], [5.566, 6.765, 19.479], [5.52, 3.407, 18.559], [3.781, 1.273, 23.721], [0.28, 6.525, 23.732], [3.783, 10.405, 22.251], [9.259, 2.891, 18.098], [7.281, 6.524, 23.727], [2.032, 4.044, 21.966], [0.23, 5.435, 20.135], [7.319, 0.198, 20.204], [3.865, 0.173, 20.128], [5.543, 1.762, 19.721], [0.284, 3.714, 23.78], [5.271, 5.789, 17.692], [5.531, 7.82, 23.357], [0.28, 10.407, 22.252], [7.463, 3.926, 18.137], [7.28, 3.714, 23.782], [0.64, 2.99, 15.461], [0.28, 8.968, 23.78], [9.029, 1.32, 21.77], [1.902, 2.648, 17.832], [3.71, 4.159, 18.183], [3.862, 4.234, 16.233], [4.244, 10.098, 13.764], [9.095, 1.609, 19.695], [9.019, 6.799, 19.51], [9.03, 7.82, 23.358], [9.032, 6.571, 21.773], [3.782, 6.524, 23.729], [5.53, 2.568, 23.357], [5.529, 1.319, 21.771], [0.281, 1.274, 23.724], [2.062, 1.418, 19.645], [7.279, 8.965, 23.782], [0.549, 7.92, 19.29], [5.529, 6.567, 21.774], [8.964, 8.3, 18.035], [9.031, 2.569, 23.356], [2.03, 7.821, 23.361], [9.133, 5.382, 18.073], [7.224, 5.477, 19.885], [0.281, 5.159, 22.258], [5.532, 9.29, 21.965], [3.782, 5.158, 22.256], [7.282, 1.273, 23.728], [0.114, 9.655, 18.208], [7.282, 5.156, 22.255], [2.03, 6.571, 21.776], [2.031, 2.569, 23.353], [7.282, 10.407, 22.254], [3.781, 3.715, 23.781], [2.902, 5.459, 12.96], [0.415, 2.707, 19.97], [5.817, 0.258, 13.098], [7.324, 7.958, 19.953], [4.145, 9.773, 16.257], [5.679, 0.409, 18.242], [8.32, 0.31, 15.443], [3.61, 2.655, 19.753], [4.21, 0.298, 15.143], [0.519, 0.343, 16.399], [10.396, 4.173, 12.794], [1.598, 1.806, 16.256], [9.952, 0.061, 15.013], [7.348, 1.727, 15.322], [2.366, 7.772, 13.707], [6.589, 5.166, 15.212], [7.322, 1.263, 13.093], [5.629, 1.019, 14.947], [5.026, 5.47, 15.908], [10.124, 3.085, 14.115], [3.532, 6.829, 13.382], [3.084, 1.314, 15.344]]}, "structure_after_r2SCAN": {"cell_angstrom": [10.5, 10.5, 29.0], "elements": "Si O O O O Si Si O O O Si O Si O O Si Si O Si Si O O O O O O O Si O O Si O O O O O O O Si O Si Si O O Si O Si O O O O Si O O O O Si O O O Si O O Si O O Si O O Si Si Si O O O O Hf O O Hf Hf O O O O O Hf O O O O O Hf O O O Hf O O O O O O Hf O O Hf Hf Hf O O O O O Hf O O Hf Hf Hf O O Hf O O Hf O O O O Hf Hf O O Hf O Hf O Hf Hf O Hf Hf O O O Al O O O O O P O O Al Al Al O O O O Al Al P O", "tags": "1111101001001000110101010100110100111100100110101001001000011110010110111121112112111211121211222122111121221212211111122222212121221122221222221111111111111111111111", "positions_angstrom": [[7.543, 4.522, 13.893], [9.167, 10.004, 11.944], [3.0, 8.824, 10.189], [1.019, 8.74, 11.817], [8.322, 5.541, 12.922], [1.683, 9.349, 5.941], [9.16, 6.874, 9.645], [3.358, 4.165, 8.536], [4.925, 0.256, 5.698], [8.345, 8.092, 10.339], [9.61, 0.079, 6.125], [5.833, 0.377, 8.165], [3.362, 1.687, 11.474], [0.012, 7.313, 8.817], [5.95, 8.423, 5.369], [5.747, 9.278, 8.435], [7.894, 1.76, 9.949], [2.548, 2.931, 12.128], [7.364, 8.308, 6.213], [5.742, 3.183, 11.671], [2.105, 6.207, 7.784], [9.694, 5.869, 10.773], [8.967, 1.576, 5.947], [8.563, 3.291, 14.299], [4.511, 8.769, 7.49], [5.502, 8.609, 9.888], [7.072, 8.589, 7.796], [4.584, 9.181, 5.895], [7.553, 0.16, 10.037], [2.599, 0.342, 11.832], [1.116, 0.447, 8.246], [4.539, 4.195, 11.214], [8.209, 4.13, 6.637], [3.106, 8.949, 5.218], [0.258, 9.101, 14.356], [4.599, 6.685, 14.467], [6.687, 2.765, 10.438], [4.944, 1.722, 12.055], [8.014, 2.541, 6.869], [8.266, 6.064, 8.538], [0.88, 8.127, 13.303], [0.682, 6.831, 7.412], [0.907, 7.991, 6.334], [10.211, 1.366, 13.452], [7.874, 9.437, 11.118], [1.533, 2.036, 8.231], [9.016, 1.058, 12.371], [8.243, 2.182, 8.441], [2.022, 5.051, 10.532], [2.145, 10.183, 7.253], [6.48, 2.259, 6.461], [1.887, 9.712, 10.918], [10.131, 0.107, 7.682], [10.202, 5.732, 6.756], [6.365, 3.82, 12.984], [7.892, 6.78, 6.044], [8.597, 5.654, 6.988], [3.987, 2.076, 7.271], [8.492, 9.428, 5.805], [0.11, 6.749, 13.136], [2.987, 4.428, 11.705], [3.907, 6.475, 9.594], [9.121, 1.974, 11.012], [5.31, 1.259, 6.902], [0.48, 10.253, 5.247], [3.517, 1.871, 9.872], [3.064, 2.584, 8.469], [1.057, 10.436, 9.761], [6.635, 9.398, 12.137], [2.675, 5.5, 9.104], [4.203, 7.804, 10.433], [9.836, 5.568, 12.356], [0.716, 0.249, 19.848], [9.417, 0.382, 18.033], [2.516, 9.431, 21.758], [6.152, 8.48, 17.925], [7.791, 9.599, 18.378], [7.424, 2.859, 16.526], [9.514, 9.431, 21.756], [4.527, 9.736, 18.175], [2.532, 6.785, 19.501], [4.266, 9.105, 23.571], [4.049, 8.064, 19.22], [4.313, 7.41, 12.049], [2.574, 10.474, 18.075], [2.512, 1.459, 21.556], [0.753, 4.239, 18.304], [2.412, 5.482, 17.971], [4.314, 5.578, 19.869], [6.015, 4.18, 21.757], [7.903, 2.847, 19.651], [9.516, 4.183, 21.76], [6.006, 6.902, 19.282], [6.002, 3.627, 18.45], [4.265, 1.412, 23.511], [0.764, 6.664, 23.521], [4.267, 10.544, 22.04], [9.728, 3.0, 17.889], [7.765, 6.663, 23.516], [2.516, 4.183, 21.755], [0.702, 5.568, 19.925], [7.776, 0.339, 19.979], [4.334, 0.32, 19.926], [6.018, 1.906, 19.512], [0.768, 3.853, 23.57], [5.506, 5.986, 17.496], [6.015, 7.959, 23.147], [0.764, 10.546, 22.041], [7.952, 4.049, 17.965], [7.764, 3.854, 23.572], [0.933, 3.095, 15.281], [0.764, 9.107, 23.57], [9.513, 1.46, 21.56], [2.282, 2.75, 17.628], [4.16, 4.272, 18.01], [4.295, 4.235, 16.053], [4.456, 10.136, 13.651], [9.564, 1.73, 19.497], [9.487, 6.932, 19.283], [9.514, 7.96, 23.147], [9.516, 6.711, 21.562], [4.266, 6.663, 23.519], [6.014, 2.708, 23.146], [6.013, 1.458, 21.56], [0.765, 1.413, 23.513], [2.509, 1.546, 19.444], [7.763, 9.104, 23.571], [1.012, 8.029, 19.078], [6.013, 6.706, 21.563], [9.427, 8.415, 17.811], [9.515, 2.708, 23.146], [2.514, 7.96, 23.15], [9.613, 5.508, 17.853], [7.681, 5.626, 19.605], [0.765, 5.298, 22.047], [6.016, 9.43, 21.754], [4.266, 5.297, 22.045], [7.766, 1.412, 23.517], [0.582, 9.757, 18.033], [7.766, 5.295, 22.045], [2.514, 6.711, 21.566], [2.515, 2.708, 23.142], [7.766, 10.546, 22.043], [4.265, 3.854, 23.57], [3.005, 5.474, 12.953], [0.874, 2.84, 19.786], [6.033, 0.282, 13.031], [7.801, 8.098, 19.738], [4.426, 9.82, 16.118], [6.117, 0.552, 18.019], [8.552, 0.358, 15.365], [4.064, 2.774, 19.512], [4.454, 0.347, 15.017], [0.871, 0.445, 16.197], [10.604, 4.207, 12.667], [1.906, 1.924, 16.08], [10.185, 0.127, 14.938], [7.58, 1.769, 15.234], [2.464, 7.756, 13.752], [6.918, 5.297, 15.122], [7.523, 1.288, 12.98], [5.878, 1.048, 14.827], [5.334, 5.576, 15.759], [10.35, 3.127, 13.993], [3.632, 6.851, 13.343], [3.368, 1.395, 15.184]]}, "run_times": ["melt and quench of 2 cells with the learned potential PET-MAD, 64 runs (166 atoms): 2,057 to 5,194 s each on 4 vCPUs (AMD EPYC, Intel Xeon).", "r²SCAN relaxation, 127 runs (166 atoms): 99 to 726 s each on 16 vCPUs (AMD EPYC, Intel Xeon).", "HSE06 single point, 4 runs (166 atoms): 439 to 823 s each on 16 vCPUs (AMD EPYC, Intel Xeon)."]}